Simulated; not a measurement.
{"formula": "Zr6Ir5Pd", "space_group": "P2/m", "property": "Mössbauer parameters", "of": {"nucleus": "193Ir"}, "method": {"name": "r²SCAN", "program": "dft", "known_error": "These runs use's own PAW data, which differ from the ground state's."}, "notes": ["Spin–orbit coupling is left out, which can move the gradients at and beside Ir. In our tests it moved some heavy elements' by next to nothing, and Bi's in Bi₂Se₃ by over half."], "caution": "Some of these results are doubtful; see the notes after them.", "values": {"sites": {"Ir1": {"isomer_shift_mm_per_s": 1.68, "quadrupole_splitting_mm_per_s": 1.17, "Vzz_1e21_V_per_m2": 7.54, "asymmetry": 0.25, "Vzz_axis": "at 50° to its shortest bond (to Zr)"}, "Ir2": {"isomer_shift_mm_per_s": 1.47, "quadrupole_splitting_mm_per_s": -1.48, "Vzz_1e21_V_per_m2": -9.52, "asymmetry": 0.17, "Vzz_axis": "towards a neighbouring Ir"}, "Ir3": {"isomer_shift_mm_per_s": 1.78, "quadrupole_splitting_mm_per_s": -1.3, "Vzz_1e21_V_per_m2": -7.78, "asymmetry": 0.71, "Vzz_axis": "along its bonds to Ir and Pd"}}, "mean_isomer_shift_mm_per_s": 1.64}, "structure": {"cell": {"a": 4.591, "b": 6.817, "c": 7.066, "beta": 103.61}, "sites": [["Zr", "2i", 0, 0.2471, 0], ["Zr", "4o", 0.328, 0.2492, 0.6654], ["Ir", "1d", 0.5, 0, 0], ["Ir", "2m", 0.1756, 0, 0.3398], ["Ir", "2n", 0.1701, 0.5, 0.3288], ["Pd", "1e", 0.5, 0.5, 0]], "relaxed_in": "r²SCAN", "starting_structure": "a calculated one from the Alexandria database"}, "ground_state": {"method": "r²SCAN", "program": "dft", "energy_above_hull_meV_per_atom": 99, "magnetic_order": "none"}, "notes_on_the_results": {"notes": ["The parameters are for atoms at rest. Velocities are for the γ ray of 73 keV. The splitting has the sign of eQVzz, for the ground level's tabulated quadrupole moment Q of +751 mb (Stone, IAEA, INDC(NDS)-0833, 2021). A site's number counts its element's sites in the structure's order.", "At Ir1, a coarser mesh of k-points changes the quadrupole splitting by 0.09 mm/s.", "At Ir2, a coarser mesh of k-points changes the quadrupole splitting by 0.09 mm/s.", "At Ir3, a coarser mesh of k-points changes the quadrupole splitting by 0.06 mm/s.", "By Löwdin's projections in the DFT code, Ir1's d orbitals hold 8.02 electrons, and dxy + dx²−y² − (dxz + dyz)/2 − dz² is −0.08, with z along the axis of Vzz; Ir2's d orbitals hold 8.04 electrons, and dxy + dx²−y² − (dxz + dyz)/2 − dz² is +0.07, with z along the axis of Vzz; Ir3's d orbitals hold 8.02 electrons, and dxy + dx²−y² − (dxz + dyz)/2 − dz² is +0.06, with z along the axis of Vzz. These counts move charge from anions to cations, so they compare only between sites with like neighbours, and to about 0.03 electron. A positive imbalance makes Vzz more positive, but uneven p orbitals, which aren't counted, often outweigh it.", "The isomer shift is against Ir metal, from the density at the nucleus by a straight line that is fitted to the measured shifts of 7 sites. So few sites make the known error itself unsure, and five of them are complex ions, which we calculated in salts of our own choice."]}, "run_times": {"this_property": ["r²SCAN single point with electric field gradients (12 atoms, 896 k-points): 40 s on 16 vCPUs (Intel Xeon).", "r²SCAN single point with electric field gradients on a coarser k-mesh as a check (12 atoms, 440 k-points): 1.7 min on 4 vCPUs (Intel Xeon).", "r²SCAN single point (12 atoms, 440 k-points): 31 s on 16 vCPUs (Intel Xeon).", "Together these used 26 vCPU-minutes."]}}